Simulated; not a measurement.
{"formula": "LiPr(SO4)2", "space_group": "P2_1/c", "property": "band gap", "method": {"name": "HSE06, without phonons or spin–orbit coupling", "program": "our DFT code"}, "notes": ["HSE06's band edges were sought on its k-mesh, at points where the ground state's bands lie at or near their edges, and where its own levels pointed to a narrower gap. So a place that symmetry doesn't fix is usually taken from those bands, and is only rough.", "Real 4f levels can lie within the gap, and absorb light below it.", "Coordinates of k are in the reciprocal axes of the conventional cell.", "The remaining notes are on the crystal's structure and ground state.", "Pr is calculated as trivalent, with its 4f electrons held in the core, so their moment and levels are left out. Its PAW file is pslibrary's, regenerated with an added f projector that was set by agreement with VASP.", "Pr's filled 4f level can really lie above the anions' bands, and narrow the gap greatly. Pr₂O₃'s measured optical gap is 3.9 eV (quoted by Boust et al., arXiv:2110.00400), while in our test HSE06 gave 5.3 with Pr's 4f shell frozen."], "structure": {"cell": {"a": 13.745, "b": 6.714, "c": 7.057, "beta": 104.73}, "sites": [["Li", "4e", 0.0543, 0.2431, 0.0087], ["Pr", "4e", 0.3145, 0.612, 0.1603], ["S", "4e", 0.1155, 0.5974, 0.801], ["S", "4e", 0.3952, 0.0712, 0.2005], ["O", "4e", 0.0159, 0.6885, 0.7799], ["O", "4e", 0.12, 0.0101, 0.1248], ["O", "4e", 0.1422, 0.032, 0.4796], ["O", "4e", 0.1956, 0.7442, 0.3431], ["O", "4e", 0.3371, 0.2439, 0.6771], ["O", "4e", 0.3623, 0.5554, 0.5215], ["O", "4e", 0.3713, 0.5541, 0.8571], ["O", "4e", 0.4976, 0.612, 0.2583]], "relaxed_in": "r²SCAN", "starting_structure": "a measured one from the Crystallography Open Database"}, "values": {"band_gap_eV": 7.19, "gap_type": "indirect", "valence_top_at": "Γ", "conduction_bottom_at": "near k = (0.33, 0, 0.27)", "least_direct_gap_eV": 7.22, "least_direct_gap_at": "Γ"}, "ground_state": {"method": "r²SCAN", "program": "our DFT code", "energy_above_hull_meV_per_atom": 0, "band_gap_eV": 5.99, "magnetic_order_without_4f_moments": "none"}, "notes_on_the_results": {"on_the_method": {"known_error": "In our tests on 19 crystals other than halides to which it gave over 6 eV, HSE06 missed the measured gap, mostly an edge of absorption, by 0.65 eV on average, and was usually too narrow."}}, "run_times": {"this_property": ["Our DFT code, HSE06 single point with band energies (48 atoms, 12 k-points, bands at 7 k-points): 8.8 min on 16 vCPUs (Intel Xeon)."]}}